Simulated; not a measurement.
{"formula": "Ca(PF6)2", "space_group": "P-4m2", "property": "band gap under pressure", "method": {"name": "r²SCAN+rVV10, from cells of slightly less and more volume with the shape and atoms relaxed, at 0 K", "program": "dft", "known_error": "In our tests of r²SCAN on nine mostly stiff crystals without moments, the gap's dE/d ln V was on average 1.0 eV from the measured one and its dE/dP 7 meV per GPa, though a soft crystal's error per GPa can be many times that."}, "notes": ["Its molecules, chains or layers are only weakly bound to one another, so the modulus, and any slope per GPa, is rough.", "The remaining notes are on the crystal's structure and ground state.", "The gap of a halide in r²SCAN+rVV10 is typically 25 to 35% too narrow, by our tests."], "caution": "Some of these results are doubtful; see the notes after them.", "values": {"gap_slope_with_pressure_meV_per_GPa": 49.7, "gap_slope_with_log_volume_eV": -0.99, "least_direct_gap_slope_with_log_volume_eV": -0.94, "hydrostatic_bulk_modulus_GPa": 19.9}, "structure": {"cell": {"a": 5.118, "c": 7.268}, "sites": [["Ca", "1a", 0, 0, 0], ["P", "2g", 0, 0.5, 0.2537], ["F", "2g", 0, 0.5, 0.0209], ["F", "2g", 0, 0.5, 0.4674], ["F", "8l", 0.2203, 0.2743, 0.2398]], "relaxed_in": "r²SCAN+rVV10", "starting_structure": "a calculated one, made by putting other elements into a structure from the Materials Project or the Crystallography Open Database and relaxing it with the learned potential PET-OMat"}, "ground_state": {"method": "r²SCAN+rVV10", "program": "dft", "energy_above_hull_meV_per_atom": 21, "band_gap_eV": 8.76, "magnetic_order": "none"}, "notes_on_the_results": {"notes": ["With 2% less and more volume (steps of 0.02 in ln V), and the shape and atoms relaxed, the pressure changes by +0.45 and −0.35 GPa, which is a bulk modulus of 19.9 GPa. Each 1% of volume changes a by 0.27% and c by 0.47%.", "The r²SCAN+rVV10 gap changes by +22 meV when squeezed and by −18 meV when stretched, so dE/d ln V is −0.99 eV and dE/dP is 49.7 meV per GPa.", "The least direct gap changes by +21 meV when squeezed and by −17 meV when stretched, so its dE/d ln V is −0.94 eV and its dE/dP is 47.2 meV per GPa.", "A small strain leads to a lower energy, so the structure may be unstable, and these results are for it with its symmetry kept.", "A slope of under 1 eV in the volume is within the method's error, so even its sign is unsure."]}, "run_times": {"this_property": ["r²SCAN+rVV10 relaxation in a fixed cell, 5 runs (15 atoms, 192 k-points): from 9 s (1 step) to 17 s (5 steps) on 16 vCPUs (AMD EPYC), summing to 64 s.", "r²SCAN+rVV10 single point with band energies, 3 runs (15 atoms, bands at 29 k-points): from 17 s (64 k-points) to 18 s (75 k-points) on 4 vCPUs (AMD EPYC), summing to 53 s.", "Together these used 21 vCPU-minutes."]}}